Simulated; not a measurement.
{"material": "TiH₂ on 6H-SiC(0001)", "family": "contacts to silicon carbide", "design": {"semiconductor": "6H-SiC", "face": "(0001)", "contact": "TiH2"}, "name": "TiH₂ on 6H-SiC(0001)", "semiconductor": "6H-SiC", "semiconductor_face": "(0001)", "contact": "TiH2", "contact_structure": "relaxed from COD 2310984", "contact_space_group": "I4/mmm", "spin": "none, so any magnetic order is left out", "terminating_element": null, "segregated_element": null, "method": "Periodic cells of alternating semiconductor and contact, each with two interfaces and its own orientation of the contact, which takes the strain. The learned potential PET-MAD chose each cell's endings and arrangement. Our DFT code then relaxed all but the semiconductor's middle in r²SCAN (PAW, 480 eV). A barrier joins r²SCAN's Fermi level to the bulk's HSE06 band edges through the electrostatic potential in that middle, with spin–orbit coupling in the valence edge. It is the named face's, and the interface energy is the mean of that face's and the opposite one's. The interface energy is against the bulk semiconductor and the strained contact, whose strain energy is the learned potential's, at the chemical potentials given, which are in the middle of any range that is left free, and against the pure element for any added atoms. That with no reservoir has each cell at the potentials that favour it least, of those that the two crystals allow. A relaxation has settled once its forces are under 0.12 eV/Å and the next step promises under 0.03 eV, or once they are under 0.35 eV/Å and two steps have gained under 0.03 eV.", "check_against_measurements": {"summary": "This method failed its comparison with measurements on such contacts. Against 8 published barriers of cleanly laid or reacted contacts on bare 6H-SiC, it was 0.39 eV off (root mean square), and 0.18 eV too high on average. Seven more, on oxygen-covered 3C-SiC, were 0.71 eV too low. Over all 15, the difference between two contacts was 0.51 eV off, which is worse than the 0.41 eV of predicting none, and had the right sign in only 12 of 23 pairs that differ by 0.2 eV or more. Most compounds, and interface energies, are unchecked. The calculated gaps are 0.11 to 0.14 eV under the measured ones in Hara's thesis (Kyoto University). So these values are this method's, and aren't known to be a real contact's.", "properties": {}}, "notes": ["with one cell, the barrier is that of the arrangement found, and another search could give a different one", "on this polar face the barrier is rough, as the potential's slope in the semiconductor's middle is followed in a straight line to the face", "every interface is clean and at 0 K; the search lets the outer 3 to 4 Å of each crystal mix, which for a reactive metal can take up most or all of the contact, as that may be only 11 Å thick", "the search is short and can miss the lowest arrangement, and the barriers have no image lowering or band bending", "the k-mesh is shifted to leave out the zone's centre, so states at a band's very edge aren't sampled; a negative barrier means that the Fermi level lies in the band, and its size is rough", "VASP supplied the band edges' small steps from the k-mesh to the true extrema, and the spin–orbit shift", "the search could add or remove outer atoms, so the element that meets the contact needn't be the one that usually ends this face"], "caution": "Some of these results are doubtful; see the notes after them.", "electron_barrier_eV": 0.21, "hole_barrier_eV": 2.7, "hse06_band_gap_eV": 2.91, "interface_energy_J_per_m2": 1.1, "interface_energy_with_no_reservoir_J_per_m2": 1.77, "values_are": "means over the cells", "cells_without_a_result": 0, "barrier_standard_error_eV": 0.27, "barrier_standard_error_is": "from the 0.27 eV by which such a contact's cells usually scatter", "chemical_potentials_against_the_elements_eV": {"Si": -0.36, "C": -0.36, "Ti": -0.82, "H": -0.41}, "cells": [{"contact_face": "(101)", "contact_strains_percent": [1.4, -3.7], "area_angstrom2": 24.6, "formula": "C27H31Si27Ti18", "electron_barrier_eV": 0.21, "hole_barrier_eV": 2.7, "interface_energy_J_per_m2": 1.1, "rough_electron_barrier_at_the_opposite_face_eV": 0.5, "k_mesh": [6, 6, 1], "largest_force_eV_per_angstrom": 0.092, "relaxation_settled": true, "thickest_mixed_layer_angstrom": 0.0, "contact_atoms": 49, "contact_atoms_over_3.6_angstrom_from_the_semiconductors": 36, "structure_from_the_learned_potential": {"lattice_angstrom": [[0.0, 5.329, 0.0], [-4.615, -2.664, 0.0], [-1.57, 0.875, 37.385]], "species": ["H", "H", "H", "Ti", "Ti", "Ti", "H", "H", "H", "H", "H", "H", "Ti", "Ti", "Ti", "C", "C", "C", "Si", "Si", "Si", "C", "C", "C", "Si", "Si", "Si", "C", "C", "C", "Si", "Si", "Si", "C", "C", "C", "Si", "Si", "Si", "C", "C", "C", "Si", "Si", "Si", "C", "C", "C", "Si", "Si", "Si", "C", "C", "C", "Si", "Si", "Si", "C", "C", "C", "Si", "Si", "Si", "C", "C", "C", "Si", "Si", "Si", "H", "Ti", "Ti", "Ti", "H", "H", "H", "H", "H", "H", "Ti", "Ti", "Ti", "H", "H", "H", "H", "H", "H", "Ti", "Ti", "Ti", "H", "H", "H", "H", "H", "H", "Ti", "Ti", "Ti", "H", "H", "H"], "cartesian_positions_angstrom": [[-3.069, 1.772, -15.283], [-1.53, -0.892, -15.283], [-4.607, -0.892, -15.283], [-3.071, -1.779, -14.612], [-1.532, 0.885, -14.612], [-4.609, 0.885, -14.612], [-1.532, 2.66, -13.933], [-3.07, -0.005, -13.933], [-4.609, -2.669, -13.933], [0.001, 3.543, -12.757], [-3.076, 3.543, -12.757], [-1.538, 0.878, -12.757], [-1.538, 2.657, -11.98], [0.0, 5.322, -11.98], [-3.076, -0.007, -11.98], [-3.077, 3.551, -10.394], [-1.539, 0.886, -10.394], [-4.616, 0.886, -10.394], [-1.538, -0.889, -9.74], [-4.615, -0.889, -9.74], [-3.077, 1.775, -9.74], [-1.539, -0.888, -7.868], [-3.077, 1.776, -7.868], [-0.001, 1.776, -7.868], [-1.539, 2.664, -7.228], [-3.078, -0.001, -7.228], [-0.001, -0.001, -7.228], [-3.078, -0.0, -5.347], [-0.002, -0.0, -5.347], [-1.54, 2.664, -5.347], [-0.0, 1.776, -4.714], [-1.539, 4.44, -4.714], [-3.078, 1.776, -4.714], [0.0, 1.776, -2.831], [-1.538, 4.441, -2.831], [-3.077, 1.776, -2.831], [-1.538, 0.888, -2.204], [-3.077, -1.776, -2.204], [0.0, 3.553, -2.204], [-1.538, 0.888, -0.317], [-3.077, -1.776, -0.317], [0.0, 3.553, -0.317], [-3.077, 0.0, 0.314], [0.0, 0.0, 0.314], [-1.538, 2.664, 0.314], [-3.077, 0.0, 2.206], [0.0, 0.0, 2.206], [-1.538, 2.664, 2.206], [-1.538, 0.888, 2.831], [-3.077, -1.776, 2.831], [0.0, 3.553, 2.831], [-1.538, 0.889, 4.728], [-3.077, -1.776, 4.728], [-0.001, 3.553, 4.729], [-0.0, 1.776, 5.342], [-1.539, 4.442, 5.342], [-3.077, 1.777, 5.342], [-3.074, 1.777, 7.248], [-4.616, -0.89, 7.248], [-1.54, 4.443, 7.248], [-4.615, 2.662, 7.858], [-1.536, 2.668, 7.858], [-3.08, 0.002, 7.859], [-1.527, 2.672, 9.772], [-4.618, 2.647, 9.773], [-3.094, 0.008, 9.773], [-3.057, 1.788, 10.371], [-4.618, -0.915, 10.371], [-1.562, -0.877, 10.372], [-4.612, 0.886, 11.976], [-3.057, -0.012, 12.381], [-4.612, -2.645, 12.382], [-1.554, 2.652, 12.383], [-3.075, 1.774, 13.137], [-4.614, -0.891, 13.138], [-1.54, 4.438, 13.138], [-3.085, -0.003, 14.324], [-1.541, 2.662, 14.325], [-0.006, 5.32, 14.325], [-1.55, 4.44, 14.99], [-3.079, 1.775, 14.99], [-0.007, 1.768, 14.99], [-0.008, 3.547, 15.66], [-1.546, 0.883, 15.664], [-3.084, 3.547, 15.664], [-3.091, 1.766, 16.918], [-0.015, 1.765, 16.918], [-1.554, 4.431, 16.918], [-3.094, 3.543, 17.582], [-0.017, 3.543, 17.578], [-1.556, 0.879, 17.582], [-1.555, 2.653, 18.251], [-3.094, -0.011, 18.251], [-0.017, 5.317, 18.252], [-3.097, 3.539, 19.509], [-0.02, 3.539, 19.507], [-1.558, 0.874, 19.509], [-3.099, -0.012, 20.181], [-0.022, 5.316, 20.181], [-1.56, 2.652, 20.181], [-1.56, 4.426, 20.841], [-3.098, 1.762, 20.841], [-0.022, 1.761, 20.841]]}, "structure_relaxed_in_r2scan": {"lattice_angstrom": [[0.0, 5.329, 0.0], [-4.615, -2.664, 0.0], [-1.558, 0.873, 37.448]], "species": ["H", "H", "H", "Ti", "Ti", "Ti", "H", "H", "H", "H", "H", "H", "Ti", "Ti", "Ti", "C", "C", "C", "Si", "Si", "Si", "C", "C", "C", "Si", "Si", "Si", "C", "C", "C", "Si", "Si", "Si", "C", "C", "C", "Si", "Si", "Si", "C", "C", "C", "Si", "Si", "Si", "C", "C", "C", "Si", "Si", "Si", "C", "C", "C", "Si", "Si", "Si", "C", "C", "C", "Si", "Si", "Si", "C", "C", "C", "Si", "Si", "Si", "H", "Ti", "Ti", "Ti", "H", "H", "H", "H", "H", "H", "Ti", "Ti", "Ti", "H", "H", "H", "H", "H", "H", "Ti", "Ti", "Ti", "H", "H", "H", "H", "H", "H", "Ti", "Ti", "Ti", "H", "H", "H"], "cartesian_positions_angstrom": [[-3.074, 1.774, -15.313], [-1.536, -0.89, -15.312], [-4.612, -0.89, -15.313], [-3.075, -1.779, -14.624], [-1.537, 0.886, -14.624], [-4.614, 0.886, -14.624], [-1.537, 2.662, -13.915], [-3.075, -0.003, -13.915], [-4.613, -2.667, -13.915], [0.0, 3.55, -12.77], [-3.076, 3.55, -12.77], [-1.538, 0.886, -12.77], [-1.537, 2.661, -11.94], [0.001, 5.326, -11.94], [-3.076, -0.003, -11.94], [-3.076, 3.55, -10.379], [-1.537, 0.886, -10.379], [-4.614, 0.886, -10.379], [-1.537, -0.89, -9.756], [-4.614, -0.89, -9.756], [-3.076, 1.774, -9.756], [-1.538, -0.89, -7.869], [-3.077, 1.775, -7.869], [0.0, 1.775, -7.869], [-1.538, 2.663, -7.238], [-3.076, -0.001, -7.238], [0.0, -0.001, -7.238], [-3.076, -0.001, -5.345], [0.0, -0.001, -5.345], [-1.538, 2.664, -5.345], [0.0, 1.776, -4.719], [-1.538, 4.44, -4.719], [-3.076, 1.776, -4.719], [0.0, 1.776, -2.831], [-1.538, 4.441, -2.831], [-3.077, 1.776, -2.831], [-1.538, 0.888, -2.204], [-3.077, -1.776, -2.204], [0.0, 3.553, -2.204], [-1.538, 0.888, -0.317], [-3.077, -1.776, -0.317], [0.0, 3.553, -0.317], [-3.077, 0.0, 0.314], [0.0, 0.0, 0.314], [-1.538, 2.664, 0.314], [-3.077, 0.0, 2.206], [0.0, 0.0, 2.206], [-1.538, 2.664, 2.206], [-1.538, 0.888, 2.831], [-3.077, -1.776, 2.831], [0.0, 3.553, 2.831], [-1.538, 0.887, 4.721], [-3.077, -1.778, 4.721], [-0.0, 3.551, 4.723], [0.0, 1.774, 5.345], [-1.539, 4.44, 5.345], [-3.076, 1.775, 5.345], [-3.076, 1.776, 7.239], [-4.616, -0.892, 7.239], [-1.541, 4.44, 7.239], [-4.616, 2.659, 7.866], [-1.536, 2.665, 7.866], [-3.082, 0.001, 7.866], [-1.522, 2.674, 9.758], [-4.618, 2.642, 9.758], [-3.097, 0.01, 9.758], [-3.05, 1.793, 10.385], [-4.618, -0.923, 10.385], [-1.571, -0.872, 10.385], [-4.617, 0.886, 11.881], [-3.055, -0.016, 12.35], [-4.618, -2.639, 12.35], [-1.564, 2.65, 12.35], [-3.074, 1.777, 13.129], [-4.618, -0.897, 13.129], [-1.548, 4.442, 13.13], [-3.087, -0.001, 14.301], [-1.541, 2.664, 14.301], [-0.006, 5.321, 14.301], [-1.551, 4.441, 14.974], [-3.079, 1.776, 14.974], [-0.007, 1.767, 14.974], [-0.008, 3.548, 15.648], [-1.546, 0.884, 15.658], [-3.085, 3.548, 15.658], [-3.088, 1.769, 16.919], [-0.012, 1.768, 16.918], [-1.55, 4.433, 16.918], [-3.089, 3.544, 17.583], [-0.012, 3.544, 17.58], [-1.551, 0.88, 17.583], [-1.55, 2.655, 18.262], [-3.09, -0.009, 18.262], [-0.012, 5.319, 18.262], [-3.09, 3.538, 19.521], [-0.014, 3.538, 19.519], [-1.552, 0.874, 19.521], [-3.091, -0.016, 20.198], [-0.014, 5.313, 20.198], [-1.552, 2.649, 20.198], [-1.554, 4.425, 20.874], [-3.092, 1.761, 20.874], [-0.015, 1.76, 20.874]]}}], "notes_on_the_results": {"notes": ["the search could add or remove atoms at the chemical potentials given, as if from a reservoir, and the interface energy includes what that gained; had the two crystals been their only source, with pure elements left over, the same cells would give 1.77 J/m², or less if those elements reacted in turn", "the learned potential has this contact's own cell up to 6% from r²SCAN's, so its choice of cells, and the strain energy that the interface energy rests on, are less sure"]}, "run_times": ["structure search with the learned potential PET-MAD, 2 runs (103 to 228 atoms): 627 to 919 s each on 16 vCPUs (Intel Xeon).", "r²SCAN relaxation in our DFT code (103 atoms): 100 s on 16 vCPUs (Intel Xeon).", "r²SCAN single point in our DFT code (103 atoms): 391 s on 16 vCPUs (Intel Xeon)."]}